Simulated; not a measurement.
{"formula": "NdCuOTe", "space_group": "P4/nmm", "property": "electronic permittivity and Born charges", "method": {"name": "HSE06 perturbation theory, with the ions held, on the structure from r²SCAN", "program": "our DFT code", "known_error": "In our tests of HSE06 on 19 crystals without moments, the electronic permittivity was typically 2% from the measured one, and at worst 35% too low, but no tested crystal had 4f in the core."}, "notes": ["The indices and the reflectance, at normal incidence, hold well below the gap and above the vibrations, and the polarisability is by Clausius and Mossotti's relation. A single permittivity is a mean over directions, and the single index and the reflectance follow from the mean electronic permittivity. The principal indices are listed lowest first, and the birefringence is their spread.", "Tensors have x along a and y in the plane of a and b, and a Born tensor is that of the atom at its site's listed position, with a row for each direction of the field.", "The structure's stability wasn't tested in HSE06.", "The values leave out spin–orbit coupling.", "The remaining notes are on the crystal's structure and ground state.", "Nd is calculated as trivalent, with its 4f electrons held in the core, so their moment and levels are left out. Its PAW file is pslibrary's, regenerated with an added f projector that was set by agreement with VASP.", "r²SCAN puts Cu's and Ag's filled d levels too high, so such a compound's gap is typically 0.6 to 1.1 eV too narrow, and can close.", "With spin–orbit coupling a gap in r²SCAN is usually too narrow, so it needn't be nearer the real one than the gap without.", "The ground state's values with spin–orbit coupling are our DFT code's without it, plus the changes that VASP finds in r²SCAN, since our DFT code can't add it with our PAW files that hold 4f electrons in the core."], "caution": "The crystal's structure or ground state is in some doubt; see the notes after the results.", "structure": {"origin_choice": 2, "cell": {"a": 4.111, "c": 9.396}, "sites": [["Nd", "2c", 0.25, 0.25, 0.3771], ["Cu", "2a", 0.75, 0.25, 0], ["O", "2b", 0.75, 0.25, 0.5], ["Te", "2c", 0.25, 0.25, 0.8223]], "relaxed_in": "r²SCAN", "starting_structure": "a calculated one from the Materials Project"}, "values": {"electronic_permittivity": 7.3, "refractive_index": 2.7, "principal_refractive_indices": [2.575, 2.764, 2.764], "birefringence": 0.19, "reflectance_below_the_gap": 0.211, "electronic_polarisability_Å3_per_formula_unit": 12.8, "electronic_permittivity_tensor": [[7.64, 0, 0], [0, 7.64, 0], [0, 0, 6.63]], "born_charges_e": [{"site": "Nd", "mean": 4.62, "tensor": [[4.54, 0, 0], [0, 4.54, 0], [0, 0, 4.78]]}, {"site": "Cu", "mean": 0.82, "tensor": [[0.89, 0, 0], [0, 0.89, 0], [0, 0, 0.66]]}, {"site": "O", "mean": -3.28, "tensor": [[-3.1, 0, 0], [0, -3.1, 0], [0, 0, -3.65]]}, {"site": "Te", "mean": -2.15, "tensor": [[-2.33, 0, 0], [0, -2.33, 0], [0, 0, -1.79]]}]}, "ground_state": {"method": "r²SCAN", "program": "our DFT code", "energy_above_hull_meV_per_atom": 23, "magnetic_order_without_4f_moments": "none"}, "notes_on_the_results": {"notes": ["The field's first k-mesh was too coarse, so HSE06's response is from a finer one.", "The remaining notes are on the crystal's structure and ground state.", "The ground state's band edges weren't searched for again with spin–orbit coupling, so its gap with that may be too wide."]}, "run_times": {"this_property": ["Our DFT code, HSE06 single point (8 atoms, 32 k-points): 36 s on 16 vCPUs (Intel Xeon).", "Our DFT code, HSE06 DFPT permittivity and Born charges with their ground state (8 atoms, 32 k-points): 3.8 min on 16 vCPUs (Intel Xeon).", "Our DFT code, HSE06 DFPT permittivity and Born charges with their ground state (8 atoms, 147 k-points, 400-point k-mesh for the field's response in a reduced basis, 864-point k-mesh for the sum of the electric susceptibility, 18-point k-mesh for the exact exchange in that response): 11 min on 32 vCPUs (Intel Xeon).", "Our DFT code, r²SCAN DFPT permittivity and Born charges with their ground state, 2 runs (8 atoms): 96 s (32 k-points) and 2.5 min (100 k-points, 400-point k-mesh for the field's response in a reduced basis, 1,176-point k-mesh for the sum of the electric susceptibility) on 4 vCPUs.", "Together these used 7.3 vCPU-hours."]}}